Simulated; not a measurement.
{"material": "NbZn3", "space_group": "Pm-3m (221)", "method": "Plane-wave PAW DFT in our DFT code, on a perfect, fully ordered crystal, which may really be disordered, or stable only at another pressure or temperature. The main method, r²SCAN, relaxed it at 0 K within its space group, and searched its primitive cell for a lower electronic or magnetic state. Its Fermi surface is in r²SCAN, PBEsol, LAK (the meta-GGA of Lebeda, Aschebrock and Kümmel), HSE06 and r²SCAN with spin–orbit coupling, all from that structure and any moments, with no further search. Spin–orbit coupling is left out unless it's named. The interpolated bands were cut into sheets at a row of energies, for a thermal mean at 295 K, and Chambers's formula was summed over the electrons' semiclassical orbits on them, without magnetic breakdown. Except in any section on phonons, the scattering isn't calculated. Every state is assumed to have either the same mean free path λ or the same relaxation time, whose size then cancels from the weak-field Hall coefficient.", "definitions": "The Hall tensor R is that of E = (R B) × J, and is negative for electrons. Its mean is a third of its trace. The Hall density is 1/|eR|, from that mean, and counts the carriers only for a single round pocket. ρλ is the resistivity times an equal path, and its mean is that of the mean conductivity. The Hall mobility is the size of the mean R over the mean resistivity, so in an anisotropic metal it mixes directions. It's left out where the anisotropy is extreme, or puts it above the mobility for every choice of axes. The ballistic conductance is per area of the named plane. x lies along a, y in the plane of a and b, and z at right angles to both.", "tests": "Our tests, as shares of a Hall tensor's largest component (or of 0.5e-10 m³/C, if that is more), for assumed scattering: in the main method, finer meshes and sheets moved about 4,000 metals' tensors at 0 K by a median 0.3%, about one in 100 by over 10%, and the worst by 56%. Our own sum over the triangles stands in for the orbits where the usual sheets failed, where ρλ differs over tenfold between directions, or where the tensors at 0 and 295 K lie very far apart. In PBEsol, VASP with BoltzTraP2 repeated 131 cells of up to 8 atoms within a median 2.5% for equal paths and 5% for equal times, though a tenth were over about 20% off, and the worst 73%. The finer settings moved the mean transverse magnetoresistance at 100 T nm by a median 0.3% of itself and up to 20%, where it's over 0.001%. HSE06's k-mesh is twice as coarse as the others', and neither it nor the phonons' meshes were tested.", "lab_check": "Our Hall coefficients missed their lab check, which was fixed beforehand for equal paths. In 15 nonmagnetic compounds at room temperature, two of them silicides and none an aluminide, the main method's differed from the measured ones by a median 59%, with one sign wrong, and 5 of 14 elements' signs were wrong too. For equal times the compounds' differed by 57%, with no sign wrong. With the phonons' own scattering they differed by 39%, with no sign wrong, in the 14 that gave a value. Most of the measurements are of films or were read off figures, and three doubtful ones were left out. Other studies of three of our worst misses, which we looked for only afterwards, differ from those used by up to tenfold and lie nearer to ours, so these figures may overstate our errors up to twofold.", "series": ["The Nb–Zn system: Hall coefficients", "Crystals in Pm-3m with 1 Nb and 3 X in the primitive cell: Hall coefficients"], "doubts": ["Some of these results are doubtful; see the notes after them."], "with_the_phonons'_scattering": {"method": "The linearised Boltzmann equation was solved at 295 K, at each functional's own 0 K lattice and without spin–orbit coupling, with harmonic phonons and their couplings from density-functional perturbation theory. It leaves out thermal expansion, anharmonicity, defects and all other scattering. The mean free path is ρλ over the resistivity, averaged over three axes.", "doubts": ["Some of these results are doubtful; see the notes after them."], "by_method": {"r²SCAN": {"Hall_coefficient_1e-10_m3_C": 0.165, "resistivity_uohm_cm": 11.5, "mean_free_path_nm": 13.0, "Hall_mobility_cm2_V_s": 1.4, "cell_lengths_A": [3.901, 3.901, 3.901]}, "PBEsol": {"Hall_coefficient_1e-10_m3_C": -0.019, "resistivity_uohm_cm": 10.6, "mean_free_path_nm": 13.8, "cell_lengths_A": [3.878, 3.878, 3.878]}, "RPBE": {"Hall_coefficient_1e-10_m3_C": 0.063, "resistivity_uohm_cm": 12.4, "mean_free_path_nm": 12.4, "Hall_mobility_cm2_V_s": 0.51, "cell_lengths_A": [3.975, 3.975, 3.975]}}, "the_resistivity's_lab_check": "This method missed its lab check. At room temperature the main method differed from the measured phonon-limited resistivities of 10 compounds by a factor of 1.6 on average (7 too low). Studies of one compound can differ by 70%. It differed from 16 less certain values, most of which include defects' resistance, by a factor of 1.9 on average (15 too low).", "notes_on_the_results": {"doubts": ["In r²SCAN, PBEsol and RPBE the program puts the Hall tensor's numerical error at over 5%."]}}, "Hall_coefficient_at_295_K_for_assumed_scattering_1e-10_m3_C": {"r²SCAN": {"equal_mean_free_paths": 0.68, "equal_relaxation_times": -2.31}, "PBEsol": {"equal_mean_free_paths": 0.524, "equal_relaxation_times": -2.32}, "LAK": {"equal_mean_free_paths": 0.805, "equal_relaxation_times": -2.27}, "HSE06": {"equal_mean_free_paths": 0.668, "equal_relaxation_times": -2.0}, "r²SCAN with spin–orbit coupling": {"equal_mean_free_paths": 0.672, "equal_relaxation_times": -2.35}}, "its_mean_for_equal_paths": {"sign": "All 5 methods with a value have it positive, though they share that assumption.", "range_across_methods_1e-10_m3_C": 0.281, "as_percent_of_their_mean_size": 42.0, "equal_times_give_the_opposite_sign_in": ["r²SCAN", "PBEsol", "LAK", "HSE06", "r²SCAN with spin–orbit coupling"]}, "by_band_in_r²SCAN_for_equal_paths": {"about": "The bands near the Fermi level, upwards in energy, but for those with next to no part. Two that a screw axis sticks together on a face of the zone count as one.", "bands": [{"percent_of_the_conductivity": 3.6, "part_of_the_mean_Hall_coefficient_1e-10_m3_C": 0.512}, {"percent_of_the_conductivity": 15.9, "part_of_the_mean_Hall_coefficient_1e-10_m3_C": 1.54}, {"percent_of_the_conductivity": 66.6, "part_of_the_mean_Hall_coefficient_1e-10_m3_C": -0.424}, {"percent_of_the_conductivity": 13.9, "part_of_the_mean_Hall_coefficient_1e-10_m3_C": -0.946}]}, "magnetoresistance": {"about": "The rise of the resistivity in a field, in % and to no finer than 0.001, for equal paths. It depends only on the field times the path. A mean is over fields and currents along x, y and z. These values have no lab check.", "transverse_mean": {"r²SCAN": {"100 T nm": 0.63, "1000 T nm": 22.0}, "PBEsol": {"100 T nm": 0.58, "1000 T nm": 21.0}, "LAK": {"100 T nm": 0.68, "1000 T nm": 23.0}, "HSE06": {"100 T nm": 0.57, "1000 T nm": 21.0}, "r²SCAN with spin–orbit coupling": {"100 T nm": 0.61, "1000 T nm": 22.0}}, "longitudinal_mean": {"r²SCAN": {"100 T nm": 0.21, "1000 T nm": 5.0}, "PBEsol": {"100 T nm": 0.19, "1000 T nm": 4.7}, "LAK": {"100 T nm": 0.23, "1000 T nm": 5.4}, "HSE06": {"100 T nm": 0.19, "1000 T nm": 4.6}, "r²SCAN with spin–orbit coupling": {"100 T nm": 0.2, "1000 T nm": 5.1}}}, "Fermi_surface": {"r²SCAN": {"rho_lambda_1e-16_ohm_m2": 15.0, "mean_speed_1e5_m_s": 6.5, "ballistic_conductance_1e15_S_m2": {"(001)": 0.491, "(110)": 0.504, "(111)": 0.479}}, "PBEsol": {"rho_lambda_1e-16_ohm_m2": 14.8, "mean_speed_1e5_m_s": 6.22, "ballistic_conductance_1e15_S_m2": {"(001)": 0.495, "(110)": 0.51, "(111)": 0.486}}, "LAK": {"rho_lambda_1e-16_ohm_m2": 15.1, "mean_speed_1e5_m_s": 6.55, "ballistic_conductance_1e15_S_m2": {"(001)": 0.488, "(110)": 0.501, "(111)": 0.473}}, "HSE06": {"rho_lambda_1e-16_ohm_m2": 14.9, "mean_speed_1e5_m_s": 7.41, "ballistic_conductance_1e15_S_m2": {"(001)": 0.492, "(110)": 0.505, "(111)": 0.481}}, "r²SCAN with spin–orbit coupling": {"rho_lambda_1e-16_ohm_m2": 15.0, "mean_speed_1e5_m_s": 6.49, "ballistic_conductance_1e15_S_m2": {"(001)": 0.491, "(110)": 0.504, "(111)": 0.478}}}, "at_0_K": {"Hall_coefficient_1e-10_m3_C": {"r²SCAN": {"equal_mean_free_paths": 0.683, "equal_relaxation_times": -2.3}}, "largest_change_of_a_component_with_finer_meshes_and_sheets_in_r²SCAN": {"equal_mean_free_paths": {"1e-10_m3_C": 0.001, "percent_of_the_largest_component": 0.1}, "equal_relaxation_times": {"1e-10_m3_C": 0.003, "percent_of_the_largest_component": 0.1}}}, "copper_calculated_likewise": {"Hall_coefficient_at_295_K_1e-10_m3_C": {"with_the_phonons'_scattering": {"r²SCAN": -0.399, "PBEsol": -0.389, "RPBE": -0.477}, "equal_mean_free_paths": {"r²SCAN": -0.357, "PBEsol": -0.358, "LAK": -0.35, "HSE06": -0.375}, "equal_relaxation_times": {"r²SCAN": -0.452, "PBEsol": -0.453, "LAK": -0.444, "HSE06": -0.472}}, "transverse_magnetoresistance_at_100_T_nm_percent": {"r²SCAN": 0.027, "PBEsol": 0.027, "LAK": 0.027, "HSE06": 0.028}}, "structure_in_r²SCAN": {"conventional_cell": {"lengths_A": [3.9013, 3.9013, 3.9013], "angles_deg": [90.0, 90.0, 90.0]}, "primitive_vectors_A": [[3.9013, 0.0, 0.0], [0.0, 3.9013, 0.0], [0.0, 0.0, 3.9013]], "fractional_sites": [["Nb", 0.0, 0.0, 0.0], ["Zn", 0.0, 0.5, 0.5], ["Zn", 0.5, 0.0, 0.5], ["Zn", 0.5, 0.5, 0.0]]}, "notes_on_the_results": {"doubts": ["The mean Hall coefficient's sign depends on the scattering: r²SCAN's for equal paths is the opposite of that for equal times, and so may be wrong.", "In r²SCAN its bands' parts of the mean Hall coefficient for equal paths nearly cancel, so unequal scattering could change even its sign."]}, "run_times": ["r²SCAN relaxation of the crystal, with a search for lower electronic states, in our DFT code (4 atoms): 30 s on 32 vCPUs (Intel Xeon).", "r²SCAN Fermi sheets at 295 K, with their orbits in a magnetic field, in our DFT code (4 atoms): 87 s on 16 vCPUs (Intel Xeon).", "r²SCAN Fermi sheets at 0 K, with their orbits in a magnetic field, in our DFT code, 2 runs (4 atoms): 10 to 26 s each on 16 vCPUs (AMD EPYC, Intel Xeon).", "PBEsol Fermi sheets at 295 K, with their orbits in a magnetic field, in our DFT code (4 atoms): 53 s on 16 vCPUs (Intel Xeon).", "LAK Fermi sheets at 295 K, with their orbits in a magnetic field, in our DFT code (4 atoms): 15 s on 16 vCPUs (AMD EPYC 9R45).", "HSE06 Fermi sheets at 295 K, with their orbits in a magnetic field, in our DFT code (4 atoms): 59 s on 16 vCPUs (AMD EPYC).", "r²SCAN with spin–orbit coupling Fermi sheets at 295 K, with their orbits in a magnetic field, in our DFT code (4 atoms): 76 s on 16 vCPUs (Intel Xeon).", "r²SCAN phonons and their Hall coefficient, in our DFT code (4 atoms): 483 s on 32 vCPUs (Intel Xeon).", "PBEsol relaxation of the crystal, with a search for lower electronic states, in our DFT code (4 atoms): 16 s on 32 vCPUs (Intel Xeon).", "PBEsol phonons and their Hall coefficient, in our DFT code (4 atoms): 918 s on 32 vCPUs (Intel Xeon).", "RPBE relaxation of the crystal, with a search for lower electronic states, in our DFT code (4 atoms): 20 s on 32 vCPUs (Intel Xeon).", "RPBE phonons and their Hall coefficient, in our DFT code (4 atoms): 489 s on 32 vCPUs (Intel Xeon)."]}